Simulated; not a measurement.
{"formula": "Cu2CdGeTe4", "space_group": "I-42m", "property": "Pockels effect", "method": {"name": "r²SCAN perturbation theory for χ⁽²⁾, the Raman tensors and the Born charges, and r²SCAN+rVV10 finite displacements for the vibrations at Γ, in a clamped cell at 0 K and at low optical frequency", "program": "The DFT code, with our own scripts for combining those by Veithen, Gonze and Ghosez's formula", "known_error": "The error of these figures isn't known, since our tests against measurement counted no such run."}, "notes": ["The remaining notes are on the crystal's structure and ground state.", "r²SCAN+rVV10 puts Cu's and Ag's filled d levels too high, so such a compound's gap is typically 0.6 to 1.1 eV too narrow, and can close.", "With spin–orbit coupling a gap in r²SCAN+rVV10 is usually too narrow, so it needn't be nearer the real one than the gap without."], "caution": "Some of these results are doubtful; see the notes after them.", "values": {"largest_r_pm_per_V": null, "largest_n3r_pm_per_V": null, "largest_n3r_over_the_permittivity_along_the_field_pm_per_V": null}, "structure": {"cell": {"a": 6.151, "c": 11.918}, "sites": [["Cu", "4d", 0, 0.5, 0.25], ["Cd", "2a", 0, 0, 0], ["Ge", "2b", 0, 0, 0.5], ["Te", "8i", 0.2359, 0.2359, 0.3622]], "relaxed_in": "r²SCAN+rVV10", "starting_structure": "a calculated one from the Materials Project"}, "ground_state": {"method": "r²SCAN+rVV10", "program": "dft", "energy_above_hull_meV_per_atom": 13, "magnetic_order": "none"}, "notes_on_the_results": {"notes": ["This run failed a check, so its figures are only in these notes, as calculated, and aren't given as values. In r²SCAN+rVV10 the gap is only 0.16 eV, which is too small for us to rely on a response of third order. In r²SCAN+rVV10 the least direct gap is only 0.20 eV, which is too small for us to rely on a response of third order. The program's own bound on the numerical error of its third-order response, in r²SCAN, stayed over a quarter of the largest entry on the meshes that were tried. In r²SCAN+rVV10 the least direct gap is only 0.20 eV, which is too small for us to rely on the response to a field. The response to a field didn't converge with the k-points. The DFT code puts the error of ε∞ at 14.", "The electrons' response keeps r²SCAN's own gap, which is about 0.2 eV on its k-mesh, though a mesh can miss the band edges. The cell is clamped, as above its acoustic resonances, so the part that a piezoelectric strain adds is left out.", "r in pm/V, with its electrons' and its ions' parts in brackets, and x, y and z along a, b and c: r₆₃ = +19.2 (+19.6, −0.42), r₄₁ = +18.3 (+18.3, +0.01), and symmetry gives the rest.", "The largest coefficient for any polarisation of the light and direction of the field is 21.5 pm/V, for light polarised at θ = 56° from z and φ = 45° from x, and a field at θ = 52° from z and φ = 45° from x. The clamped permittivity along that field is 16.8.", "Of that coefficient, taken as positive, the electrons give +21.7 pm/V and the ions −0.17. The ions' largest parts come from the vibrations at 177 cm⁻¹ (+0.40 pm/V, with its kinetic energy 60% on Cu and 40% on Te), 134 cm⁻¹ (−0.30 pm/V, with 47% on Cd, 26% on Te and 26% on Cu) and 209 cm⁻¹ (−0.29 pm/V, with 70% on Ge and 30% on Te).", "The electrons' refractive index n at low frequency is 3.755 for light polarised across c and 3.889 along it. A field E changes the refractive index n by −n³rE/2.", "The product n³r reaches 1179 pm/V, for about the same light and field as r.", "The ratio of n³r to the clamped permittivity along the field reaches 70.7 pm/V, for about the same light and field as n³r.", "The k-points, the basis and the real-space grids leave an error of up to about 594% of the largest entry of χ⁽²⁾ or of the Raman tensors. That is the program's own bound, whose part from the k-points was 2 to 25 times the true error in our tests. Where copper's 3d shell is filled, it lies too high in r²SCAN, which tends to make the gap far too narrow, so the electrons' response may be several times too large.", "Spin–orbit coupling, which this response leaves out, closes the crystal's calculated gap, and if it closes the real one these values don't hold."]}, "run_times": {"this_property": ["r²SCAN DFPT Raman tensors and χ⁽²⁾ with their ground state, 2 runs (8 atoms): 44 min (4×4×4 k-mesh, 288-point k-mesh for the field's response in a reduced basis) and 64 min (5×5×5 k-mesh, 640-point k-mesh for the field's response in a reduced basis) on 16 vCPUs (AMD EPYC).", "r²SCAN+rVV10 finite-difference Γ-point phonons with their ground state (8 atoms, 200 k-points): 6.1 min on 16 vCPUs (Intel Xeon).", "r²SCAN DFPT permittivity and Born charges with their ground state (8 atoms, 200 k-points, 800-point k-mesh for the field's response in a reduced basis): 5.7 min on 16 vCPUs (Intel Xeon).", "r²SCAN DFPT permittivity and Born charges with their ground state (8 atoms, 800 k-points, 1,920-point k-mesh for the field's response in a reduced basis): 8.9 min on 32 vCPUs (AMD EPYC).", "Together these used 37 vCPU-hours."]}}